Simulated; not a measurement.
{"formula": "Ce8VS17", "space_group": "C2/m", "property": "Bader charges", "method": {"name": "r²SCAN, with Bader's analysis of the density", "program": "our DFT code", "known_error": "In our tests on over 100 crystals, our DFT code's and VASP's mean charges of an element differed by 0.01 e in the median, and by about 0.3 e at most, in perchlorates, where our DFT code's match a calculation with all the electrons."}, "notes": ["Sites are numbered by element in the order of the structure's list, and are given only where an element's atoms differ by 0.05 e or more.", "A Bader charge is not an oxidation state: in a salt it's usually smaller, and in an alloy it also counts how the atoms share the space.", "Our own script averages the atoms' charges, and gives any maximum of the density on a bond between two like atoms of a non-metal or metalloid to those atoms.", "The remaining notes are on the crystal's structure and ground state.", "r²SCAN leaves the 4f electron of trivalent Ce at the Fermi level, which can make an insulator a metal. A partly filled 4f shell has several states in r²SCAN, and a calculation can end in one that is up to 0.1 eV per atom above the lowest.", "Beside the open 4f shell of trivalent Ce, Eu or Yb, the gap in r²SCAN usually opens at the 4f levels, and was 4 to 8 times too narrow in our tests on five oxides.", "r²SCAN can choose the wrong magnetic order, or give one to a crystal that really has none."], "caution": "The crystal's structure or ground state is in some doubt; see the notes after the results.", "structure": {"cell": {"a": 13.395, "b": 8.511, "c": 10.506, "beta": 100.68}, "sites": [["Ce", "4i", 0.2062, 0, 0.4561], ["Ce", "4i", 0.3158, 0, 0.9772], ["Ce", "8j", 0.0573, 0.2444, 0.7058], ["V", "2a", 0, 0, 0], ["S", "2c", 0, 0, 0.5], ["S", "4i", 0.0602, 0, 0.2239], ["S", "4i", 0.2077, 0, 0.7218], ["S", "4i", 0.3029, 0, 0.2427], ["S", "4i", 0.4784, 0, 0.8326], ["S", "8j", 0.1272, 0.3032, 0.4676], ["S", "8j", 0.1306, 0.1902, 0.973]], "relaxed_in": "r²SCAN", "starting_structure": "a guess, made by putting other elements into another crystal's structure, and relaxing or resizing it with learned potentials"}, "values": {"mean_charges_e": {"Ce": 1.97, "V": 1.57, "S": -1.02}, "charges_of_unlike_sites_e": {"S1": -0.99, "S2": -0.99, "S3": -1.05, "S4": -1.04, "S5": -1.02, "S6": -1.02, "S7": -1.01}, "mean_basin_volumes_Å3": {"Ce": 18.1, "V": 9.5, "S": 25.5}}, "ground_state": {"method": "r²SCAN", "program": "our DFT code", "energy_above_hull_meV_per_atom": 20, "magnetic_order": "ferromagnetic", "kind_of_order_is_decided_in_this_method": false}, "notes_on_the_results": {"notes": ["The remaining notes are on the crystal's structure and ground state.", "The magnetic order is undecided, since the lowest states are too close to rank with confidence."]}, "run_times": {"this_property": ["Our DFT code, r²SCAN single point with Bader charges (26 atoms, 72 k-points, spin-polarised): 6.0 min on 16 vCPUs (Intel Xeon)."]}}